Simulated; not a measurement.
{"material": "amorphous Si₅Se₆₃Te₃₂", "nominal_atomic_percent": {"Se": 63.0, "Si": 5.0, "Te": 32.0}, "how_its_cells_were_made": "A learned potential (a NEP) cooled 6 melts of about 100 atoms (starting temperature 1200 K) at 0.7 K/ps, under 0.3 GPa, and another, PET-MAD, annealed them. VASP, in r²SCAN+rVV10 without spin, then relaxed each glass's atoms and volume at 0 K. The melts were cooled under a load, which was chosen to bring six trial glasses near their measured densities. So fast a quench leaves more disorder than a real glass has, and the composition may really crystallise or unmix.", "cell": "Number 2 of 6. One cell's values scatter about the glass's.", "atoms_in_the_cell": {"Se": 63, "Si": 5, "Te": 32}, "structure": {"method": "A learned potential's quench, last relaxed in r²SCAN+rVV10 by our DFT code.", "cubic_cell_side_angstrom": 14.797, "positions_angstrom": {"Se": [[7.0, 5.35, 13.17], [10.13, 1.41, 12.33], [8.86, 9.89, 1.71], [9.82, 3.94, 0.49], [6.27, 2.73, 0.8], [4.37, 11.81, 4.37], [3.24, 5.87, 0.1], [4.68, 11.12, 12.72], [13.66, 5.34, 4.54], [0.71, 11.43, 8.55], [7.56, 9.79, 5.39], [10.07, 4.02, 4.2], [6.22, 11.37, 10.96], [8.96, 11.92, 8.55], [14.2, 8.53, 13.2], [4.45, 14.63, 0.16], [9.41, 13.96, 12.19], [7.37, 14.03, 13.37], [13.38, 0.94, 9.39], [2.93, 9.45, 1.14], [13.31, 0.26, 4.66], [3.33, 6.88, 9.4], [3.26, 9.21, 12.37], [4.46, 3.56, 7.0], [8.66, 2.56, 10.89], [12.11, 7.04, 10.21], [3.08, 0.64, 3.12], [3.03, 4.06, 11.37], [1.01, 11.55, 13.55], [4.49, 7.26, 12.59], [11.17, 6.99, 2.23], [12.37, 1.83, 6.05], [3.92, 9.55, 6.96], [7.8, 7.41, 5.89], [14.4, 5.92, 0.36], [1.74, 9.55, 3.26], [9.4, 12.04, 1.04], [11.2, 11.2, 5.8], [4.02, 12.49, 0.77], [7.5, 5.97, 2.2], [10.83, 7.67, 4.51], [14.0, 3.61, 11.83], [8.16, 10.74, 12.14], [8.14, 5.56, 9.77], [3.95, 3.94, 3.26], [10.59, 0.54, 1.82], [12.47, 0.54, 0.34], [3.5, 9.24, 9.29], [2.39, 0.12, 8.22], [13.62, 8.57, 7.65], [2.5, 6.25, 5.51], [6.89, 2.38, 3.07], [9.23, 14.63, 5.78], [1.25, 2.52, 5.09], [5.95, 6.99, 7.28], [11.33, 5.2, 7.4], [13.45, 11.34, 5.25], [13.22, 10.62, 1.45], [5.94, 0.05, 11.7], [2.68, 0.13, 13.29], [11.99, 11.82, 13.31], [6.91, 7.59, 9.32], [5.3, 1.43, 6.14]], "Si": [[11.48, 5.57, 5.14], [9.68, 5.27, 2.33], [13.8, 10.59, 14.0], [3.04, 4.04, 5.29], [7.6, 4.55, 0.39]], "Te": [[14.28, 13.4, 6.5], [6.98, 13.58, 4.97], [6.79, 10.92, 7.55], [13.27, 3.89, 14.43], [6.46, 10.67, 2.58], [1.37, 6.38, 7.79], [12.85, 12.72, 11.11], [14.36, 8.58, 2.5], [14.27, 3.66, 6.53], [11.18, 9.09, 7.42], [7.26, 14.7, 2.48], [13.98, 0.34, 11.91], [14.0, 8.86, 10.51], [8.77, 4.64, 7.54], [0.83, 5.44, 11.32], [7.45, 8.07, 12.86], [10.14, 8.13, 13.7], [2.22, 11.45, 6.38], [9.93, 10.05, 9.97], [14.46, 1.98, 1.3], [10.9, 13.09, 2.91], [5.11, 8.36, 1.7], [3.18, 3.51, 13.82], [11.31, 6.06, 12.39], [8.74, 0.81, 8.15], [0.82, 2.03, 9.07], [2.53, 13.1, 3.03], [6.35, 2.61, 12.08], [1.67, 4.89, 2.02], [0.7, 13.95, 14.55], [2.18, 13.06, 9.92], [6.01, 0.42, 8.35]]}}, "density": {"method": "The volume that VASP's r²SCAN+rVV10 gave after the learned potential's quench.", "known_error": "It was about 4% under the measured density in 32 chalcogenide glasses and films.", "g_per_cm3": 4.71}, "thermal_conductivity": {"method": "Calculated by the harmonic theory of Allen and Feldman, in r²SCAN+rVV10 without spin, by our plane-wave PAW DFT code. That relaxed the cell's atoms again at its volume, to 0.003 eV/Å, and found its force constants by perturbation theory, at 300 eV and Γ. They were interpolated to 4×4×4 wavevectors. The long-ranged forces of the Born charges are left out in this cell, where the filled and empty levels at that k-point, which may be a defect's, lie within 0.5 eV, and the levels there are smeared by 0.05 eV. A mode's diffusivity sums its couplings to the others by the heat flux, and we gave that sum's delta function a Gaussian's standard deviation of 0.31 meV, which is four spacings of the lower half of the modes. The modes have Bose–Einstein statistics, and the structure is frozen at every temperature. Anharmonicity, the long free paths of sound waves, any electrons' heat and a film's interfaces are left out.", "known_error": "It usually reads low, and it failed its check on changes. For about 35 chalcogenide glasses and films at room temperature, it gave a median of about 0.75 of the measured value, and 0.6 to 1.15 for eight in ten. Most bulk selenides read about 0.7, as did Ge₂Sb₂Te₅, the best-measured film, while one laboratory's films and two Te-rich glasses mostly read high. It followed the changes among bulk Ge–Ga–Se glasses, but among like tellurides it did worse than assuming none. Other temperatures are unchecked, and many such glasses soften or crystallise below 600 K.", "cautions": ["Some of these results are doubtful; see the notes after them."], "at_300_k_w_per_m_k": 0.137, "along_x_y_and_z_at_300_k_w_per_m_k": [0.136, 0.138, 0.137], "by_temperature_w_per_m_k": {"100 K": 0.13, "150 K": 0.134, "200 K": 0.136, "250 K": 0.137, "300 K": 0.137, "400 K": 0.138, "500 K": 0.138, "600 K": 0.138}, "notes_on_the_results": {"cautions": ["In this cell, some interpolated modes away from Γ are imaginary, and are left out."]}}, "run_times": ["r²SCAN+rVV10 relaxation, perturbation theory and Allen–Feldman sums in our DFT code (100 atoms): 1,346 s on 16 vCPUs (AMD EPYC)."]}